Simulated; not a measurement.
{"formula": "YPd", "space_group": "Cmcm", "property": "Bader charges", "method": {"name": "r²SCAN, with Bader's analysis of the density", "program": "our DFT code", "known_error": "In our tests on over 100 crystals, our DFT code's and VASP's mean charges of an element differed by 0.01 e in the median, and by about 0.3 e at most, in perchlorates, where our DFT code's match a calculation with all the electrons."}, "notes": ["A Bader charge is not an oxidation state: in a salt it's usually smaller, and in an alloy it also counts how the atoms share the space.", "Our own script averages the atoms' charges, and gives any maximum of the density on a bond between two like atoms of a non-metal or metalloid to those atoms.", "Electrons between the atoms, as in an electride, count as an atom's unless the density has a maximum there."], "structure": {"cell": {"a": 3.726, "b": 10.484, "c": 4.568}, "sites": [["Y", "4c", 0, 0.1371, 0.25], ["Pd", "4c", 0, 0.4146, 0.25]], "relaxed_in": "r²SCAN", "starting_structure": "a calculated one from the Materials Project"}, "values": {"mean_charges_e": {"Y": 1.65, "Pd": -1.65}, "mean_basin_volumes_Å3": {"Y": 16.2, "Pd": 28.4}}, "ground_state": {"method": "r²SCAN", "program": "our DFT code", "energy_above_hull_meV_per_atom": 0, "magnetic_order": "none"}, "run_times": {"this_property": ["Our DFT code, r²SCAN single point with Bader charges (4 atoms, 2,352 k-points): 28 s on 4 vCPUs (Intel Xeon)."]}}